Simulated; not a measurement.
{"formula": "PbO2", "space_group": "Pnma", "property": "phonon spectrum", "method": {"name": "harmonic phonons by finite displacements in r²SCAN", "program": "The DFT code for the forces and phonopy 4.13 for the interpolation, with our own scripts for the force constants and sums", "known_error": "In our tests on crystals that r²SCAN makes metals without moments, the entropy at 298 K was typically 2% from the measured one and at worst 13% too low (13 crystals), the highest optical frequency at Γ, without any longitudinal shift, typically 4% and at worst 14% (14), and the zone's boundary wasn't tested."}, "notes": ["The force constants are from frozen waves at 8 distinct wavevectors, on a superlattice that is at least 7 Å across.", "The electrons are smeared by 0.15 eV, which weakens any anomaly that comes from the Fermi surface.", "The sums over the modes are given whether or not the crystal survives to each temperature, and leave out anharmonicity, thermal expansion and the electrons' part.", "The k-points can move a metal's low modes far: in our tests a denser mesh raised one by half in one metal, and made a large imaginary one real in another.", "An instability that the Fermi surface causes between the calculated wavevectors could be missed, as could a weak one to a uniform strain.", "The Debye temperature is that of a Debye spectrum with the same mean frequency, and can lie far from the usual one, which rests on the sound waves.", "Wavevectors q are in the reciprocal axes of the conventional cell.", "The vibrations are calculated without spin–orbit coupling, which can shift them with such heavy atoms."], "caution": "Some of these results are doubtful; see the notes after them.", "values": {"has_imaginary_modes": false, "highest_frequency_cm-1": 566, "optical_frequencies_at_gamma_cm-1": [52, 74, 94, 97, 101, 115, 116, 121, 184, 217, 245, 259, 279, 281, 284, 294, 310, 310, 369, 375, 404, 408, 415, 417, 440, 442, 470, 494, 497, 526, 540, 555, 556], "frequencies_at_zone_boundary_cm-1": {"q = (1/2, 0, 0)": [30, 30, 52, 52, 74, 74, 96, 96, 112, 112, 156, 156, 238, 238, 247, 247, 300, 300, 333, 333, 339, 339, 399, 399, 410, 410, 444, 444, 459, 459, 518, 518, 530, 530, 555, 555], "q = (0, 0, 1/2)": [55, 55, 56, 56, 83, 83, 92, 92, 128, 128, 158, 158, 254, 254, 288, 288, 320, 320, 327, 327, 355, 355, 394, 394, 424, 424, 448, 448, 448, 448, 510, 510, 531, 531, 550, 550], "q = (1/2, 0, 1/2)": [57, 57, 64, 64, 80, 80, 102, 102, 121, 121, 158, 158, 261, 261, 311, 311, 314, 314, 317, 317, 353, 353, 383, 383, 435, 435, 441, 441, 449, 449, 511, 511, 532, 532, 549, 549], "q = (0, 1/2, 1/2)": [81, 81, 90, 90, 103, 103, 112, 112, 152, 152, 162, 162, 216, 216, 232, 232, 319, 319, 363, 363, 370, 370, 371, 371, 431, 431, 443, 443, 470, 470, 511, 511, 533, 533, 558, 558], "q = (0, 1/2, 0)": [87, 87, 92, 92, 110, 110, 110, 110, 140, 140, 170, 170, 221, 221, 228, 228, 263, 263, 282, 282, 322, 322, 391, 391, 409, 409, 475, 475, 492, 492, 512, 512, 534, 534, 564, 564], "q = (1/2, 1/2, 1/2)": [91, 91, 91, 91, 107, 107, 107, 107, 162, 162, 162, 162, 235, 235, 235, 235, 326, 326, 326, 326, 387, 387, 387, 387, 419, 419, 419, 419, 494, 494, 494, 494, 549, 549, 549, 549], "q = (1/2, 1/2, 0)": [92, 92, 92, 92, 114, 114, 114, 114, 155, 155, 155, 155, 239, 239, 239, 239, 278, 278, 278, 278, 340, 340, 340, 340, 440, 440, 440, 440, 503, 503, 503, 503, 554, 554, 554, 554]}, "dispersion_cm-1": {"(ζ, 0, 0)": {"ζ = 0": [0, 0, 0, 52, 74, 94, 97, 101, 115, 116, 121, 184, 217, 245, 259, 279, 281, 284, 294, 310, 310, 369, 375, 404, 408, 415, 417, 440, 442, 470, 494, 497, 526, 540, 555, 556], "ζ = 1/4*": [14, 20, 28, 46, 68, 95, 96, 104, 106, 116, 137, 174, 223, 247, 252, 258, 292, 299, 306, 319, 346, 358, 369, 406, 407, 413, 424, 447, 466, 467, 470, 516, 532, 537, 557, 558], "ζ = 1/2": [30, 30, 52, 52, 74, 74, 96, 96, 112, 112, 156, 156, 238, 238, 247, 247, 300, 300, 333, 333, 339, 339, 399, 399, 410, 410, 444, 444, 459, 459, 518, 518, 530, 530, 555, 555]}, "(0, ζ, 0)": {"ζ = 0": [0, 0, 0, 52, 74, 94, 97, 101, 115, 116, 121, 184, 217, 245, 259, 279, 281, 284, 294, 310, 310, 369, 375, 404, 408, 415, 417, 440, 442, 470, 494, 497, 526, 540, 555, 556], "ζ = 1/4*": [45, 61, 62, 68, 83, 96, 114, 118, 140, 145, 155, 181, 226, 235, 263, 266, 279, 281, 302, 303, 317, 334, 347, 392, 408, 420, 422, 450, 469, 494, 505, 505, 527, 543, 549, 563], "ζ = 1/2": [87, 87, 92, 92, 110, 110, 110, 110, 140, 140, 170, 170, 221, 221, 228, 228, 263, 263, 282, 282, 322, 322, 391, 391, 409, 409, 475, 475, 492, 492, 512, 512, 534, 534, 564, 564]}, "(0, 0, ζ)": {"ζ = 0": [0, 0, 0, 52, 74, 94, 97, 101, 115, 116, 121, 184, 217, 245, 259, 279, 281, 284, 294, 310, 310, 369, 375, 404, 408, 415, 417, 440, 442, 470, 494, 497, 526, 540, 555, 556], "ζ = 1/4*": [18, 27, 39, 77, 83, 90, 91, 96, 101, 138, 140, 176, 230, 272, 274, 281, 287, 295, 305, 317, 355, 381, 384, 404, 407, 412, 425, 435, 436, 464, 496, 508, 522, 542, 553, 560], "ζ = 1/2": [55, 55, 56, 56, 83, 83, 92, 92, 128, 128, 158, 158, 254, 254, 288, 288, 320, 320, 327, 327, 355, 355, 394, 394, 424, 424, 448, 448, 448, 448, 510, 510, 531, 531, 550, 550]}}, "density_of_states": {"bin_width_cm-1": 40, "percent_of_modes": [1, 7, 12, 9, 4, 3, 8, 8, 8, 6, 8, 7, 7, 10, 1]}, "mean_frequency_cm-1": 301, "mean_frequency_by_element_cm-1": {"Pb": 125, "O": 389}, "debye_temperature_of_the_mean_frequency_K": 577, "widest_gap_cm-1": 31, "branch_groups": [{"branches": 12, "range_cm-1": [0, 185], "kinetic_energy_percent": {"Pb": 90}}, {"branches": 24, "range_cm-1": [216, 566], "kinetic_energy_percent": {"O": 95}}], "zero_point_energy_meV_per_atom": 56.0, "vibrational_free_energy_meV_per_atom": {"50 K": 56, "100 K": 53, "200 K": 41, "298 K": 21, "600 K": -79, "1000 K": -268}, "vibrational_entropy_J_per_K_mol_atoms": {"50 K": 2.5, "100 K": 7.0, "200 K": 16.0, "298 K": 23.4, "600 K": 39.0, "1000 K": 51.3}, "isochoric_heat_capacity_J_per_K_mol_atoms": {"50 K": 4.3, "100 K": 9.3, "200 K": 16.8, "298 K": 20.4, "600 K": 23.6, "1000 K": 24.4}, "isochoric_specific_heat_at_298_K_J_per_g_K": 0.255, "mean_on_site_force_constant_N_per_m": {"Pb": 260, "O": 156}, "rms_displacement_along_one_axis_at_298_K_Å": null, "rms_displacement_along_one_axis_at_0_K_Å": null, "rms_displacement_by_axis_at_298_K_Å": null}, "measured": ["Measured on PbO2 (P42/mnm): heat capacity 64.64 J/(mol K) (298 K).", "Measured on PbO2 (β (rutile), P42/mnm): heat capacity 14.87 cal/(mol K).", "Measured on PbO2 (β, tetragonal, P42/mnm): heat capacity 64.6 J/(mol K), or 21.5 J/(K·mol of atoms) (298 K).", "Measured on PbO2 (P42/mnm): highest zone-centre phonon 653 cm⁻¹ (Raman).", "Measured on PbO2 (tetragonal, P42/mnm): standard entropy 72 J/(mol K).", "Measured on PbO2 (tetragonal, P42/mnm): standard entropy 68.6 J/(mol K) (298 K)."], "structure": {"cell": {"a": 8.089, "b": 3.512, "c": 5.632}, "sites": [["Pb", "4c", 0.1642, 0.25, 0.1501], ["O", "4c", 0.3641, 0.25, 0.8819], ["O", "4c", 0.39, 0.25, 0.3957]], "relaxed_in": "r²SCAN", "starting_structure": "a calculated one from the Materials Project"}, "ground_state": {"method": "r²SCAN", "program": "dft", "energy_above_hull_meV_per_atom": 65, "magnetic_order": "none"}, "notes_on_the_results": {"notes": ["No mode is imaginary at the wavevectors that were calculated. Between them the interpolation dips to 28i cm⁻¹ in a few modes, which is probably its own error. Calculated directly at q = (1/5, 0, 1/5), where it gave 26i, the lowest mode is 30 cm⁻¹.", "The zone's boundary is listed only where a wave doubles the cell. The softest mode there has 86% of its kinetic energy on Pb and 14% on O, and moves the atoms mostly along c.", "The displacements are unsettled and may be far off, and the sums at 50 to 200 K are less sure than the rest, since they rest on the longest waves, which the interpolation makes too soft.", "It's calculated as a metal, without LO–TO splitting, so if the real crystal has a gap, the top of each band of modes may be too low.", "The dispersion's lines are in the reciprocal axes of the conventional cell, and run from Γ up to the wave that doubles the primitive cell. A point with * is interpolated, which is least sure for the lowest branches, and can make a real mode imaginary. On a superlattice under 10 Å across, a low mode with * can be off by half or more, as one was in our test of HfVGe. Here the interpolation may well make the lowest modes too soft.", "The remaining notes are on the crystal's structure and ground state.", "The crystal lies 65 meV per atom above another structure of this formula, a measured one (COD 9014175) in space group P4_2/mnm.", "The ground state's bands, in r²SCAN, touch or overlap only slightly, and that functional can close a real gap."]}, "run_times": {"this_property": ["r²SCAN single point, 2 runs (12 atoms): 23 s (384 k-points) and 36 s (400 k-points) on 4 vCPUs (AMD EPYC).", "r²SCAN single point, 62 runs: from 13 s (12 atoms, 384 k-points) to 3.8 min (60 atoms, 80 k-points) on 16 vCPUs, summing to 50 min.", "phonopy, phonon spectrum and thermal properties from given force constants (12 atoms): 2 s on 4 vCPUs (AMD EPYC).", "phonopy, phonon density of states from given force constants (12 atoms): 2 s on 4 vCPUs (AMD EPYC).", "phonopy, phonon dispersion from given force constants (12 atoms): 2 s on 4 vCPUs (AMD EPYC).", "Together these used 13 vCPU-hours."]}}